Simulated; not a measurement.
{"formula": "LiSr3TaO6", "space_group": "R-3c", "property": "electric field gradients and quadrupole couplings", "method": {"name": "r²SCAN", "program": "dft", "known_error": "In our tests on 74 crystals, 83 quadrupole couplings of various elements lay typically 10% from the measured ones, and within 25% four times in five, though small ones can be far off."}, "notes": ["The gradients are for atoms at rest. Vzz is the tensor's principal value of largest size. A coupling is the size of eQVzz/h, for the isotope's tabulated quadrupole moment Q (Stone, IAEA, INDC(NDS)-0833, 2021).", "Spin–orbit coupling is left out, which can move the gradients at and beside Ta. In our tests it moved some heavy elements' by next to nothing, and Bi's in Bi₂Se₃ by over half.", "The remaining notes are on the crystal's structure and ground state.", "In a wide-gap oxide of Ti, V, Nb, Ta, Mo or W, the gap in r²SCAN is typically 0 to 15% below the measured edge of absorption, by our tests."], "structure": {"cell": {"a": 9.81, "c": 11.176}, "sites": [["Li", "6a", 0, 0, 0.25], ["Sr", "18e", 0.3521, 0, 0.25], ["Ta", "6b", 0, 0, 0], ["O", "36f", 0.0246, 0.1761, 0.3957]], "relaxed_in": "r²SCAN", "starting_structure": "a calculated one from the Materials Project"}, "values": {"sites": {"Li": {"Vzz_1e21_V_per_m2": -0.056, "asymmetry": 0.0, "Vzz_axis": "along c", "isotope": "7Li", "quadrupole_coupling_size_MHz": 0.054, "highest_NQR_line_MHz": 0.027}, "Sr": {"Vzz_1e21_V_per_m2": -4.19, "asymmetry": 0.72, "isotope": "87Sr", "quadrupole_coupling_size_MHz": 30.9, "highest_NQR_line_MHz": 4.93}, "Ta": {"Vzz_1e21_V_per_m2": -2.35, "asymmetry": 0.0, "isotope": "181Ta", "quadrupole_coupling_size_MHz": 180, "highest_NQR_line_MHz": 38.7}, "O": {"Vzz_1e21_V_per_m2": -0.85, "asymmetry": 0.37, "isotope": "17O", "quadrupole_coupling_size_MHz": 0.528, "highest_NQR_line_MHz": 0.154}}}, "ground_state": {"method": "r²SCAN", "program": "dft", "energy_above_hull_meV_per_atom": 0, "magnetic_order": "none"}, "run_times": {"this_property": ["r²SCAN single point with electric field gradients (22 atoms, 128 k-points): 14 s on 4 vCPUs (AMD EPYC)."]}}